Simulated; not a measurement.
{"formula": "Ba7SrTi8O24", "space_group": "I4mm", "property": "refractive index and optical absorption", "method": {"name": "r²SCAN by independent particles, moved to HSE06's gap, without excitons, local fields, phonons or spin–orbit coupling", "program": "dft", "known_error": "In our tests on 54 crystals with direct gaps over 1.2 eV, it missed the refractive index measured below the gap by 3% on average, while Abbe numbers were about a quarter too high, and absorption near the edge was often only half the measured."}, "notes": ["But for a few atoms, the crystal's cell is nearly 8 copies of a smaller one. The smaller cell's bands and phonon branches are folded into this one's zone, so a gap may be direct, or a state or mode lie at Γ, only by that folding.", "The onsets share the error of HSE06's gap. In our tests on 25 oxides of early transition metals to which it gave 2 to 4 eV, HSE06 missed the measured gap, mostly an edge of absorption, by 0.4 eV on average, and was usually too wide.", "The remaining notes are on the crystal's structure and ground state.", "The gap in r²SCAN is typically 20 to 30% too narrow, by our tests."], "structure": {"cell": {"a": 7.928, "c": 16.353}, "sites": [["Ba", "2a", 0, 0, 0], ["Ba", "2a", 0, 0, 0.2486], ["Ba", "2a", 0, 0, 0.4981], ["Ba", "4b", 0, 0.5, 0.2488], ["Ba", "4b", 0, 0.5, 0.499], ["Sr", "2a", 0, 0, 0.7528], ["Ti", "8c", 0.2482, 0.2482, 0.6292], ["Ti", "8c", 0.2489, 0.2489, 0.8774], ["O", "8c", 0.2455, 0.2455, 0.7406], ["O", "8c", 0.2494, 0.2494, 0.9894], ["O", "8d", 0.2466, 0, 0.8671], ["O", "8d", 0.2481, 0, 0.6189], ["O", "8d", 0.251, 0, 0.1201], ["O", "8d", 0.2511, 0, 0.3679]], "relaxed_in": "r²SCAN", "starting_structure": "an ordered model of a disordered alloy, made by putting other elements into a structure from the Materials Project or the Crystallography Open Database and relaxing it with the learned potential PET-OMat"}, "values": {"refractive_index_at_long_wavelengths": 2.23, "electronic_permittivity": 4.96, "refractive_index_at_589_nm": 2.31, "refractive_index_at_589_nm_by_polarisation": {"across c": 2.33, "along c": 2.26}, "birefringence_at_long_wavelengths": 0.047, "birefringence_at_589_nm": 0.069, "abbe_number": 20, "onset_of_direct_absorption_at_1_per_μm_eV": 3.79, "onset_above_band_gap_eV": 0.47, "onset_of_direct_absorption_at_10_per_μm_eV": 4.16, "direct_absorption_at_589_nm_per_μm": 0, "efficiency_of_an_ideal_solar_cell_0.5_μm_thick_by_direct_absorption_percent": 0.3}, "ground_state": {"method": "r²SCAN", "program": "dft", "energy_above_hull_meV_per_atom": 4, "magnetic_order": "none"}, "notes_on_the_results": {"notes": ["Every transition is moved up by 1.08 eV, which makes the least direct gap 3.32 eV, as in HSE06. That is also its band gap.", "The transition across r²SCAN's least direct gap, at Γ, is forbidden or nearly so: its Kane energy 2|p|²/m is under 0.01 eV. The first transition at that point whose mean Kane energy is 1 eV or more lies 0.47 eV higher.", "Direct absorption that is under 1 per μm, but can still matter in a thick piece, begins at the least direct gap of 3.32 eV.", "Some polarisation reaches 1 per μm at 3.79 eV, and at 4.28 eV all of them do, a spread of 0.49 eV. By axis, it is first reached at 3.79 eV across c and 4.28 eV along c.", "Up to 10 eV, the mean ε₂, smoothed, has peaks of 9.3 at 5.8 eV and 4.4 at 8.6 eV."]}, "run_times": {"this_property": ["HSE06 single point with band energies (40 atoms, 16 k-points, bands at 4 k-points): 92 s on 16 vCPUs (AMD EPYC).", "r²SCAN single point with independent-particle optics (40 atoms, 32 k-points, 193 empty bands): 8.2 min on 16 vCPUs (AMD EPYC).", "r²SCAN single point with independent-particle optics (40 atoms, 32 k-points, 1 k-point for the optics, 136 empty bands): 72 s on 4 vCPUs (AMD EPYC).", "Together these used 2.7 vCPU-hours."]}}